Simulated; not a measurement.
{"formula": "Ba2ZnSb2", "space_group": "Ibam", "property": "self-trapping of a carrier as a small polaron", "of": {"carrier": "electron"}, "method": {"name": "r²SCAN+rVV10 supercell at one k-point, searched from several distortions in PBEsol, with the carrier's self-interaction avoided by taking its energy from an orbital of the distorted, neutral cell and its forces from a run with a twentieth of it", "program": "VASP 6.6.1, with our DFT code for the permittivities", "known_error": "In 34 cases in oxides and halides, of which only three were free holes, it agreed with measurement on whether a carrier traps itself."}, "notes": ["A starting distortion around a single atom was calculated for Ba and Zn, and for no other element.", "The values leave out spin–orbit coupling.", "The remaining notes are on the crystal's structure and ground state.", "Without spin–orbit coupling, a narrow gap in r²SCAN+rVV10 of a compound of Sb, Te, Hg or Tl can be too wide as well as too narrow.", "With spin–orbit coupling a gap in r²SCAN+rVV10 is usually too narrow, so it needn't be nearer the real one than the gap without."], "structure": {"cell": {"a": 7.197, "b": 14.161, "c": 6.966}, "sites": [["Ba", "8j", 0.2038, 0.3632, 0], ["Zn", "4a", 0, 0, 0.25], ["Sb", "8j", 0.2054, 0.1104, 0]], "relaxed_in": "r²SCAN+rVV10", "starting_structure": "a measured one from the Crystallography Open Database"}, "values": {"trapping_energy_eV": 0.0}, "ground_state": {"method": "r²SCAN+rVV10", "program": "our DFT code", "energy_above_hull_meV_per_atom": 0, "magnetic_order": "none"}, "notes_on_the_results": {"notes": ["The supercell has 50 atoms, and its images lie 13.1 Å apart. In that cell, at one mean-value k-point, away from Γ, VASP relaxed two starting distortions with PBEsol, in which none bound the electron, and then the likeliest of them with r²SCAN+rVV10. In r²SCAN+rVV10, at that k-point, the undistorted cell's lowest empty orbital is 91% on Ba and 6% on Sb, counting only what lies within spheres about the atoms, which would miss much of it if it is s-like.", "No self-trapped electron was found. From the likeliest starting structure it spread too far to count as localised in both functionals, even when the forces that it exerts on the atoms were artificially increased. So the trapping energy is given as 0. A large polaron, wider than the cell, isn't ruled out."]}, "run_times": {"this_property": ["Our DFT code, r²SCAN single point, 2 runs (10 atoms): 12 s (32 k-points) and 15 s (128 k-points) on 4 vCPUs (AMD EPYC).", "Our DFT code, r²SCAN single point with band energies (10 atoms, 72 k-points, bands at 80 k-points): 10 s on 16 vCPUs (AMD EPYC).", "Our DFT code, r²SCAN single point with band energies (10 atoms, 72 k-points, bands at 22 k-points): 18 s on 4 vCPUs (AMD EPYC).", "Our DFT code, r²SCAN DFPT Γ-point phonons, permittivity and Born charges with their ground state (10 atoms, 128 k-points, further k-points of its own for the field's response): 8.3 min on 4 vCPUs (Intel Xeon 6975P-C)."]}}